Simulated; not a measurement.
{"formula": "Y2Mn2Si2C", "space_group": "C2/m", "property": "surface energy and work function", "of": {"face": "(1 0 0)", "terminations": ["Y, with C at 0.57 Å beneath it as cut", "Si, with Mn at 0.52 Å beneath it as cut"]}, "method": {"name": "r²SCAN on a slab", "program": "dft", "known_error": "In our r²SCAN tests on four faces of Fe and Ni, work functions were 0.25 to 1.0 eV too low, and Fe's mean surface energy matched measurement; other magnets' are untested."}, "notes": ["The slab was started in the crystal's magnetic order, and no other was tried at the face.", "The surface stress is rough: in our test on one face of a metal, it went from 0.8 to 1.9 N/m with the mesh and the thickness.", "The moments are sizes, for each element's outermost atoms, however deep those lie. Each is within a sphere whose radius is about 0.4 of its atom's shortest bond, so a change in that bond at the face changes the value by that alone.", "The cut breaks 18.5 Y–Mn (3.12 to 3.28 Å), 18.5 Y–Si (3.02 to 3.07 Å), 3.7 Mn–C (1.88 Å) and 3.7 Si–Si (2.49 Å) bonds per nm², for the two new faces together.", "The slab's two sides differ, so its energy and stress are their means, and any pair of numbers is in the order of the terminations.", "The slab is bare and stoichiometric. A learned potential (PET-OMat) chose its cut and starting positions, from which r²SCAN relaxed it, with its middle held. A reconstruction may have been missed, and no other thickness was tried.", "The remaining notes are on the crystal's structure and ground state.", "r²SCAN can give a metal moments that are too large, or that the real one lacks, and can choose the wrong order."], "values": {"mean_surface_energy_J_per_m2": 1.88, "work_function_eV": [2.46, 4.24], "mean_tensile_surface_stress_averaged_over_directions_N_per_m": 0.8, "outer_atoms_move_out_from_slab_middle_A": [{"Y": -0.12}, {"Si": -0.25}], "moment_within_spheres_of_topmost_atoms_μB": [{"Mn": 2.73}, {"Mn": 3.84}], "their_moment_within_spheres_in_the_crystal_μB": [{"Mn": 2.42}, {"Mn": 2.42}]}, "structure": {"cell": {"a": 10.846, "b": 3.873, "c": 6.971, "beta": 128.1}, "sites": [["Y", "4i", 0.4329, 0, 0.7093], ["Mn", "4i", 0.2021, 0, 0.0863], ["Si", "4i", 0.1413, 0, 0.6808], ["C", "2a", 0, 0, 0]], "relaxed_in": "r²SCAN", "starting_structure": "a calculated one from the Open Quantum Materials Database", "slab": {"atoms": 21, "thickness_A": 12.8, "surface_cell": {"a": 3.87, "b": 6.97, "gamma": 90.0}}}, "ground_state": {"method": "r²SCAN", "program": "dft", "energy_above_hull_meV_per_atom": 0, "magnetic_order": "antiferromagnetic"}, "notes_on_the_results": {"notes": ["Another cut of this face gives 1.95 J/m², as the mean of its two sides."]}, "run_times": {"this_property": ["The learned potential PET-OMat, first guess at the structure, which DFT may not use (7 atoms): 12 s on 4 vCPUs (Intel Xeon).", "The learned potential PET-OMat, screening and relaxations of candidate slabs, 3 runs (at most 96 atoms): from 36 s (1 face) to 2.9 min (14 faces) on 16 vCPUs (AMD EPYC), summing to 4.5 min.", "r²SCAN relaxation in a fixed cell, 5 runs (spin-polarised, cell with vacuum): from 42 s (14 atoms, 100 k-points, 7 steps) to 4.2 min (42 atoms, 30 k-points, 9 steps) on 16 vCPUs (AMD EPYC), summing to 9.5 min.", "r²SCAN single point, 10 runs (spin-polarised): from 29 s (14 atoms, 196 k-points, cell with vacuum) to 2.6 min (42 atoms, 56 k-points, cell with vacuum) on 16 vCPUs, summing to 14 min.", "Together these used 7.4 vCPU-hours.", "These runs were for 5 cuts of its faces together."]}}